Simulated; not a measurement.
{"formula": "SiC", "crystal": "4H-SiC", "space_group": "P6_3mc", "property": "how much a point defect lowers the lattice thermal conductivity", "of": {"defect": "Pt on C's site", "site": "2a (0, 0, 0.1874)", "charge": 2, "unpaired_electrons": 0, "guest's_distance_from_that_site_in_r²SCAN_Å": 0.38, "masses_amu": {"Pt": 195.1, "C": 12.0}, "1e20_per_cm3_as_percent_of_the_atoms": 0.1}, "series": ["Defects on C's site in 4H-SiC, at a charge of +2, as scatterers of heat", "Pt on C's site in 4H-SiC, at each charge, as a scatterer of heat", "Pt on C's site in different crystals, at a charge of +2, as a scatterer of heat"], "method": {"programs": "VASP 6.6.1 for the forces, phono3py 4.13 for three-phonon scattering and the Boltzmann equation, FourPhonon 1.3 for four-phonon scattering, and our own scripts for the sum over the three lowest branches, isotope scattering (by Tamura's formula), relaxations, force constants and T-matrix", "steps": ["The defect's spin and starting structure were taken from a separate search of ours in VASP, among several structures. By that search's energies in r²SCAN, set against HSE06's band edges, this is its stable charge for Fermi levels from 0 to 2.09 eV above the valence-band top, in a gap of 3.14 eV.", "It was relaxed in r²SCAN in supercells of 72 and 256 sites, and from r²SCAN's structure in HSE06 and in PBEsol in 72, each at that method's own lattice constants, in a uniform background charge. Since one k-point can distort a defect in the small supercell, r²SCAN relaxed it there with 3 symmetric ones, and the force that one alone then leaves was taken out of the other two methods' relaxations. Its distances and stretching constants are given for the large supercell in r²SCAN, and for the small one in the other two.", "In each of those, force constants were calculated for the guest and its first neighbours, and for any far-moved or spin-bearing atoms and their neighbours, by moves of ±0.02 Å, with symmetry used for equivalent atoms. In r²SCAN's small supercell that was done for the nearest 19 atoms, out to about the second neighbours, and every method takes the outer ones' part from there. HSE06 and PBEsol take the change from the small supercell to the large one from r²SCAN. Further out, to about 8 Å, the change in the force constants comes from the defect's strain and the pure crystal's third-order constants.", "Each phonon's rate of scattering is the T-matrix's, which holds to all orders for one defect in an endless crystal (after Mingo and others, 2010). It's averaged over the defect's orientations, multiplied by the concentration, and added to the phonon's other rates. A rate that is given for a frequency is a weighted mean over the phonons within about 12% of it, each scaled to it as the fourth power (or within about 20% and as the square, for the pure crystal's). So near a sharp resonance it can be far from the rate at that very frequency. Mass and bonds interfere, so their separate parts don't add up to the whole. A resonance here is a frequency at which one scattering channel's phase shift rises through an odd multiple of π/2, where that channel scatters as strongly as it can. It may be sharp or very broad, and is counted only if the shift goes on by at least 0.1π before it falls back. The shifts are found with the crystal's spectrum smoothed over about 0.2% of its highest frequency, so a resonance that needs a sharper feature of that spectrum, such as a flat band's edge, isn't counted. In 200 tests on coarser grids of frequencies and wavevectors, 96% gave the same result within 3%. In the others the lowest resonance moved by up to 60%, or was found on only one grid.", "The pure crystal was relaxed in each method, at 0 K and with no thermal expansion. HSE06's was relaxed in r²SCAN with the hybrid's change in the forces and stress added, as found in a supercell of 72 atoms.", "Its harmonic force constants come from moving each atom by ±0.02 Å, in r²SCAN in a supercell of 256 atoms. HSE06's and PBEsol's are those, plus the method's own difference from r²SCAN in 72 atoms. Each supercell has one k-point, away from Γ, and a cutoff of 420 eV. The dipoles' long-range part has VASP's Born charges in PBEsol, and the electronic permittivity in r²SCAN from our DFT code. It's multiplied by 1.02 in HSE06 and 0.92 in PBEsol, as fitted to their distant force constants.", "Its third- and fourth-order constants were fitted to the forces in small, randomly shaken supercells, in r²SCAN and in PBEsol. HSE06 has no fit of its own. It takes r²SCAN's, with the third order multiplied by 1.03, the ratio of the two methods' cubic forces in one shaken supercell.", "The conductivity is the lattice's alone, with three-phonon, four-phonon and natural isotope scattering, and is a mean over directions unless one is named. Relaxation times were summed over a mesh of 3,703 wavevectors, except in the three lowest branches, which our own script summed over 6,000 distinct ones that crowd towards Γ. There the three- and four-phonon rates are interpolated, with the three-phonon ones near Γ calculated on meshes two and four times as fine. For longer waves than were calculated, both are taken to fall as the square of the frequency. What the full solution of the Boltzmann equation adds to the relaxation times' result was taken from a mesh of 1,125 wavevectors, and the tunnelling between branches was added."], "known_error": "This method missed our pass mark against measurements at 300 K. For 11 impurities that give few free carriers, r²SCAN's added thermal resistivity is typically off by a factor of 1.6, either way, where the mark was 1.5. The worst three are off by 2.5 to 3, and the conductivity itself typically by 22%. Of 21 pairs of their samples that differ clearly, 15 are in the right order. A twelfth impurity gave no result. It's much worse for dopants that give free carriers. For five in Si, 3C-SiC and GaN, the measured added resistivity is typically four times r²SCAN's, and can be far more, probably because the carriers' own scattering is left out. So these values aren't those of a crystal with that many free carriers. The change in the force constants is cut off beyond the nearest atoms, in every method alike. Against r²SCAN's own forces for a frozen sound wave, on ten dopants, that put the bonds' part of the scattering off by about 10% in the middle of the acoustic band, and by a typical factor of 1.5 (2.7 at worst) at the lowest frequencies tested, either way. Against published calculations of 12 defects, r²SCAN's added resistivity is within 40% for nine. For three shallow dopants it's about two to four times smaller than theirs, which we haven't explained."}, "results": {"r²SCAN": {"mean_conductivity_at_300_K_without_free_carriers_W_per_m_K": {"pure": 412, "1e17 per cm³": 406, "1e18 per cm³": 377, "1e19 per cm³": 276, "1e20 per cm³": 108, "1e21 per cm³": 26.0}, "defects_per_cm3_that_lower_it_by": {"a tenth": 1.3e+18, "half": 2.6e+19}, "with_1e20_defects_per_cm3": {"fall_at_300_K_percent": 74, "added_thermal_resistivity_at_300_K_m_K_per_kW": 6.8, "conductivity_at_300_K_with_part_of_the_scattering_W_per_m_K": {"the change of mass alone": 121, "the change of the bonds alone": 209}, "other_conductivities_W_per_m_K": {"across c, at 300 K": {"pure": 438, "with_defects": 113}, "along c, at 300 K": {"pure": 360, "with_defects": 96.8}, "at 200 K": {"pure": 898, "with_defects": 139}, "at 400 K": {"pure": 260, "with_defects": 90.9}, "at 600 K": {"pure": 150, "with_defects": 70.4}, "with boundaries that limit free paths to 20 nm, at 300 K": {"pure": 32.1, "with_defects": 23.7}, "with boundaries that limit free paths to 100 nm, at 300 K": {"pure": 93.8, "with_defects": 48.3}, "with boundaries that limit free paths to 1000 nm, at 300 K": {"pure": 233, "with_defects": 73.6}}, "below_which_half_of_the_heat_is_carried_by_relaxation_times_at_300_K": {"frequency_THz": {"pure": 5.1}, "free_path_nm": {"pure": 700}}, "mean_scattering_rates_of_phonons_at_300_K_per_ns": {"2 THz": {"by_the_defects": 61, "by_their_mass_alone": 5.1, "by_their_bonds_alone": 0.33, "in_the_pure_crystal": 1.9}, "3 THz": {"by_the_defects": 560, "by_their_mass_alone": 68, "by_their_bonds_alone": 78, "in_the_pure_crystal": 6.6}, "4 THz": {"by_the_defects": 100, "by_their_mass_alone": 840, "by_their_bonds_alone": 11, "in_the_pure_crystal": 6.6}, "6 THz": {"by_the_defects": 47, "by_their_mass_alone": 140, "by_their_bonds_alone": 30, "in_the_pure_crystal": 22}, "8 THz": {"by_the_defects": 110, "by_their_mass_alone": 62, "by_their_bonds_alone": 140, "in_the_pure_crystal": 30}, "12 THz": {"by_the_defects": 150, "by_their_mass_alone": 80, "by_their_bonds_alone": 130, "in_the_pure_crystal": 100}}}, "lowest_resonance": {"frequency_THz": 1.8}, "the_guest's_neighbours": [{"to": "3 Si", "distance_Å": 2.25, "stretching_constant_eV_per_Å2": 13.7}, {"to": "1 Si", "distance_Å": 2.33, "stretching_constant_eV_per_Å2": 10.0}], "C's_neighbours_in_the_pure_crystal": [{"to": "4 Si", "distance_Å": 1.89, "stretching_constant_eV_per_Å2": 10.1}], "principal_stiffnesses_against_moving_that_atom_alone_eV_per_Å2": {"Pt": [20.9, 20.9, 22.6], "C in the pure crystal": [25.3, 25.3, 25.5]}}, "HSE06": {"mean_conductivity_at_300_K_without_free_carriers_W_per_m_K": {"pure": 454, "1e17 per cm³": 447, "1e18 per cm³": 413, "1e19 per cm³": 296, "1e20 per cm³": 112, "1e21 per cm³": 27.1}, "defects_per_cm3_that_lower_it_by": {"a tenth": 1.2e+18, "half": 2.3e+19}, "with_1e20_defects_per_cm3": {"fall_at_300_K_percent": 75, "added_thermal_resistivity_at_300_K_m_K_per_kW": 6.8, "conductivity_at_300_K_with_part_of_the_scattering_W_per_m_K": {"the change of mass alone": 126, "the change of the bonds alone": 227}, "other_conductivities_W_per_m_K": {"across c, at 300 K": {"pure": 482, "with_defects": 116}, "along c, at 300 K": {"pure": 396, "with_defects": 102}, "at 200 K": {"pure": 973, "with_defects": 144}, "at 400 K": {"pure": 287, "with_defects": 94.5}, "at 600 K": {"pure": 165, "with_defects": 73.7}, "with boundaries that limit free paths to 20 nm, at 300 K": {"pure": 33.0, "with_defects": 23.9}, "with boundaries that limit free paths to 100 nm, at 300 K": {"pure": 98.2, "with_defects": 48.1}, "with boundaries that limit free paths to 1000 nm, at 300 K": {"pure": 251, "with_defects": 72.4}}, "below_which_half_of_the_heat_is_carried_by_relaxation_times_at_300_K": {"frequency_THz": {"pure": 5.1}, "free_path_nm": {"pure": 820}}, "mean_scattering_rates_of_phonons_at_300_K_per_ns": {"2 THz": {"by_the_defects": 16, "by_their_mass_alone": 5.1, "by_their_bonds_alone": 0.18, "in_the_pure_crystal": 1.8}, "3 THz": {"by_the_defects": 630, "by_their_mass_alone": 68, "by_their_bonds_alone": 0.96, "in_the_pure_crystal": 6.0}, "4 THz": {"by_the_defects": 110, "by_their_mass_alone": 830, "by_their_bonds_alone": 5.4, "in_the_pure_crystal": 5.9}, "6 THz": {"by_the_defects": 52, "by_their_mass_alone": 140, "by_their_bonds_alone": 46, "in_the_pure_crystal": 20}, "8 THz": {"by_the_defects": 120, "by_their_mass_alone": 63, "by_their_bonds_alone": 140, "in_the_pure_crystal": 30}, "12 THz": {"by_the_defects": 170, "by_their_mass_alone": 80, "by_their_bonds_alone": 140, "in_the_pure_crystal": 91}}}, "lowest_resonance": {"frequency_THz": 2.5}, "the_guest's_neighbours": [{"to": "3 Si", "distance_Å": 2.25, "stretching_constant_eV_per_Å2": 14.1}, {"to": "1 Si", "distance_Å": 2.34, "stretching_constant_eV_per_Å2": 9.5}], "C's_neighbours_in_the_pure_crystal": [{"to": "4 Si", "distance_Å": 1.88, "stretching_constant_eV_per_Å2": 10.6}], "principal_stiffnesses_against_moving_that_atom_alone_eV_per_Å2": {"Pt": [19.8, 19.8, 22.4], "C in the pure crystal": [26.1, 26.1, 26.2]}}, "PBEsol": {"mean_conductivity_at_300_K_without_free_carriers_W_per_m_K": {"pure": 415, "1e17 per cm³": 408, "1e18 per cm³": 378, "1e19 per cm³": 273, "1e20 per cm³": 104, "1e21 per cm³": 25.2}, "defects_per_cm3_that_lower_it_by": {"a tenth": 1.2e+18, "half": 2.4e+19}, "with_1e20_defects_per_cm3": {"fall_at_300_K_percent": 75, "added_thermal_resistivity_at_300_K_m_K_per_kW": 7.2, "conductivity_at_300_K_with_part_of_the_scattering_W_per_m_K": {"the change of mass alone": 117, "the change of the bonds alone": 198}, "other_conductivities_W_per_m_K": {"across c, at 300 K": {"pure": 440, "with_defects": 109}, "along c, at 300 K": {"pure": 363, "with_defects": 94.6}, "at 200 K": {"pure": 888, "with_defects": 133}, "at 400 K": {"pure": 262, "with_defects": 88.0}, "at 600 K": {"pure": 151, "with_defects": 68.4}, "with boundaries that limit free paths to 20 nm, at 300 K": {"pure": 31.6, "with_defects": 23.0}, "with boundaries that limit free paths to 100 nm, at 300 K": {"pure": 92.0, "with_defects": 46.2}, "with boundaries that limit free paths to 1000 nm, at 300 K": {"pure": 230, "with_defects": 70.2}}, "below_which_half_of_the_heat_is_carried_by_relaxation_times_at_300_K": {"frequency_THz": {"pure": 4.9}, "free_path_nm": {"pure": 850}}, "mean_scattering_rates_of_phonons_at_300_K_per_ns": {"2 THz": {"by_the_defects": 180, "by_their_mass_alone": 6.2, "by_their_bonds_alone": 0.29, "in_the_pure_crystal": 2.2}, "3 THz": {"by_the_defects": 770, "by_their_mass_alone": 99, "by_their_bonds_alone": 11, "in_the_pure_crystal": 6.0}, "4 THz": {"by_the_defects": 67, "by_their_mass_alone": 820, "by_their_bonds_alone": 19, "in_the_pure_crystal": 5.8}, "6 THz": {"by_the_defects": 50, "by_their_mass_alone": 110, "by_their_bonds_alone": 62, "in_the_pure_crystal": 23}, "8 THz": {"by_the_defects": 130, "by_their_mass_alone": 59, "by_their_bonds_alone": 130, "in_the_pure_crystal": 35}, "12 THz": {"by_the_defects": 160, "by_their_mass_alone": 87, "by_their_bonds_alone": 120, "in_the_pure_crystal": 100}}}, "lowest_resonance": {"frequency_THz": 1.8}, "the_guest's_neighbours": [{"to": "3 Si", "distance_Å": 2.25, "stretching_constant_eV_per_Å2": 13.8}, {"to": "1 Si", "distance_Å": 2.32, "stretching_constant_eV_per_Å2": 10.3}], "C's_neighbours_in_the_pure_crystal": [{"to": "4 Si", "distance_Å": 1.89, "stretching_constant_eV_per_Å2": 10.2}], "principal_stiffnesses_against_moving_that_atom_alone_eV_per_Å2": {"Pt": [19.3, 19.3, 21.7], "C in the pure crystal": [24.3, 24.3, 24.3]}}}, "agreement": "At 300 K, 1e20 of these defects per cm³ lower the mean conductivity by 74% in r²SCAN, 75% in HSE06 and 75% in PBEsol. So the methods agree closely on the added resistivity, whose largest value is 1.06 times the smallest. Beside that of the C that it replaces, the guest's mean stiffness is 15% lower in r²SCAN, 21% lower in HSE06 and 17% lower in PBEsol. In every method the change of mass alone scatters more than that of the bonds. The lowest resonance is at 1.8 THz in r²SCAN, 2.5 THz in HSE06 and 1.8 THz in PBEsol.", "structure": {"host": {"cell_in_Å": {"r²SCAN": {"a": 3.076, "c": 10.071}, "HSE06": {"a": 3.069, "c": 10.048}, "PBEsol": {"a": 3.079, "c": 10.08}}, "sites_in_r²SCAN": [["Si", "2a", 0.0, 0.0, 0.0], ["Si", "2b", 0.3333, 0.6667, 0.25], ["C", "2a", 0.0, 0.0, 0.1874], ["C", "2b", 0.3333, 0.6667, 0.4381]], "starting_structure": "a calculated one from the Alexandria database"}, "the_guest's_place_in_r²SCAN_as_fractions_of_the_cell": [0.998, 0.999, 0.149], "nearby_atoms_in_r²SCAN_in_Å_from_the_guest_with_x_along_a_and_y_in_the_plane_of_a_and_b": [["Pt", 0.0, 0.0, 0.0], ["Si", 0.0, 1.97, 1.09], ["Si", 1.71, -0.98, 1.09], ["Si", -1.71, -0.98, 1.09], ["Si", 0.0, 0.0, -2.33], ["C", -1.58, 0.92, -2.18], ["C", 0.0, -1.83, -2.18], ["C", 1.59, 0.92, -2.18], ["C", -3.11, 0.01, 0.38], ["C", -1.55, -2.7, 0.38], ["C", -1.56, 2.7, 0.38], ["C", 1.56, -2.7, 0.38], ["C", 3.12, 0.01, 0.38], ["C", 1.56, 2.7, 0.38]]}, "notes": {"on all the methods": ["These values are for this defect alone, spread at random, with no clusters or precipitates. The higher concentrations may be far more than the crystal can dissolve.", "A charged defect comes with free carriers or with other defects that balance its charge, and their own scattering is left out, as is any heat that carriers conduct. For a shallow dopant, the free carriers can scatter more than the dopant does.", "The charge's pull on the ions is included only within the supercell. In 16 tests in r²SCAN, carrying it on to 11 Å by Coulomb's law typically raised the added resistivity by about 10% (from −4 to +21%), so it's probably a little low here, unless other charges screen that pull. The rates at the lowest frequencies typically rose by half, and at most nearly threefold, while some others fell. In 56 more tests it moved the lowest resonance by over 10% in about a tenth, and at most by a factor of two.", "Spin–orbit coupling is left out.", "In r²SCAN, the added resistivity at 1e20 per cm³ changes by 4.8% without the finest mesh of wavevectors, by relaxation times, and by 0.23% if the second neighbours' own force constants come from the strain alone.", "In the small supercell, one k-point leaves a force of up to 0.21 eV/Å in r²SCAN on the structure that was relaxed with several. So the defect feels its periodic images strongly there, and the other methods' differences from r²SCAN are less sure.", "The pure crystal's own force constants and scattering rates were calculated once beforehand, in 392 core-hours, which the runs below leave out.", "VASP prints its BRMIX warning once in a charged cell's first, rough run, since that starts from neutral atoms' density. That one is harmless."]}, "run_times": ["r²SCAN relaxation in VASP, 3 runs (72 to 256 atoms): 633 to 1,552 s each on 32 vCPUs (AMD EPYC, Intel Xeon).", "r²SCAN relaxation in VASP (72 atoms): 61 s on 16 vCPUs (AMD EPYC).", "r²SCAN force constants in VASP (72 atoms): 1,258 s on 16 vCPUs (Intel Xeon).", "the change in the force constants, and the supercell's stability, 4 runs: 2 to 3 s each on 4 vCPUs (AMD EPYC, Intel Xeon).", "r²SCAN force constants in VASP, 5 runs (256 atoms): 1,355 to 1,913 s each on 32 vCPUs (AMD EPYC, Intel Xeon).", "the change in the force constants, matched between the supercells, 3 runs: 1 to 2 s each on 4 vCPUs (Intel Xeon).", "the T-matrix, and the Boltzmann equation in phono3py, 3 runs: 225 to 334 s each on 16 vCPUs (AMD EPYC, Intel Xeon).", "the scattering's phase shifts, for any resonances, 3 runs: 60 to 82 s each on 16 vCPUs (AMD EPYC, Intel Xeon).", "HSE06 relaxation in VASP (72 atoms): 816 s on 16 vCPUs (AMD EPYC).", "HSE06 force constants in VASP (72 atoms): 1,846 s on 16 vCPUs (AMD EPYC).", "PBEsol relaxation in VASP (72 atoms): 92 s on 16 vCPUs (Intel Xeon).", "PBEsol force constants in VASP (72 atoms): 387 s on 16 vCPUs (Intel Xeon)."]}